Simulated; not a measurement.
{"formula": "ZnS", "space_group": "P3m1", "property": "effective masses", "method": {"name": "r²SCAN without spin–orbit coupling or phonons, as the bare bands' conductivity masses, averaged over each edge's carriers at 300 K", "program": "The DFT code and BoltzTraP2 26.3.1", "known_error": "In our tests against HSE06 with spin–orbit coupling, r²SCAN's mean masses were 8% off for the electrons of 12 semiconductors and 13% off for the holes of nine, which were mostly too light."}, "notes": ["A carrier's mass is the harmonic mean over directions.", "The distance to the next band is the least at one k-point, among the states within 0.1 eV of the edge.", "Spin–orbit coupling splits a degenerate valence top, and can make the holes' density-of-states mass lighter.", "The remaining notes are on the crystal's structure and ground state.", "The gap in r²SCAN is typically 20 to 30% too narrow, by our tests."], "structure": {"cell": {"a": 3.81, "c": 62.287}, "sites": [["Zn", "1a", 0, 0, 0], ["Zn", "1a", 0, 0, 0.1001], ["Zn", "1a", 0, 0, 0.2001], ["Zn", "1a", 0, 0, 0.3002], ["Zn", "1a", 0, 0, 0.45], ["Zn", "1a", 0, 0, 0.5501], ["Zn", "1a", 0, 0, 0.6502], ["Zn", "1a", 0, 0, 0.8], ["Zn", "1b", "1/3", "2/3", 0.05], ["Zn", "1b", "1/3", "2/3", 0.2501], ["Zn", "1b", "1/3", "2/3", 0.4001], ["Zn", "1b", "1/3", "2/3", 0.6001], ["Zn", "1b", "1/3", "2/3", 0.7501], ["Zn", "1b", "1/3", "2/3", 0.9], ["Zn", "1c", "2/3", "1/3", 0.1501], ["Zn", "1c", "2/3", "1/3", 0.3501], ["Zn", "1c", "2/3", "1/3", 0.5001], ["Zn", "1c", "2/3", "1/3", 0.7001], ["Zn", "1c", "2/3", "1/3", 0.85], ["Zn", "1c", "2/3", "1/3", 0.9501], ["S", "1a", 0, 0, 0.0626], ["S", "1a", 0, 0, 0.1627], ["S", "1a", 0, 0, 0.2627], ["S", "1a", 0, 0, 0.4126], ["S", "1a", 0, 0, 0.5126], ["S", "1a", 0, 0, 0.6127], ["S", "1a", 0, 0, 0.7626], ["S", "1a", 0, 0, 0.9625], ["S", "1b", "1/3", "2/3", 0.0125], ["S", "1b", "1/3", "2/3", 0.2126], ["S", "1b", "1/3", "2/3", 0.3626], ["S", "1b", "1/3", "2/3", 0.5626], ["S", "1b", "1/3", "2/3", 0.7126], ["S", "1b", "1/3", "2/3", 0.8625], ["S", "1c", "2/3", "1/3", 0.1126], ["S", "1c", "2/3", "1/3", 0.3127], ["S", "1c", "2/3", "1/3", 0.4625], ["S", "1c", "2/3", "1/3", 0.6626], ["S", "1c", "2/3", "1/3", 0.8125], ["S", "1c", "2/3", "1/3", 0.9126]], "relaxed_in": "r²SCAN", "starting_structure": "a calculated one from the Materials Project"}, "values": {"electron_mass_mₑ": 0.22, "electron_masses_by_direction_mₑ": {"in the ab plane": 0.21, "along c": 0.23}, "electron_density_of_states_mass_mₑ": 0.2, "effective_density_of_conduction_states_at_300_K_per_cm3": 2.3e+18, "conduction_bottom_at": "Γ", "distance_to_the_next_conduction_band_eV": 0.01, "hole_mass_mₑ": 1.3, "hole_masses_by_direction_mₑ": {"in the ab plane": 1.1, "along c": 2.6}, "hole_density_of_states_mass_mₑ": 1.8, "effective_density_of_valence_states_at_300_K_per_cm3": 6.3e+19, "valence_top_at": "Γ", "distance_to_the_next_valence_band_eV": 0.0}, "measured": ["Measured on ZnS (hexagonal (C6v)): electron mass 0.28 m_e (single crystal).", "Measured on ZnS (wurtzite, P63mc): electron mass 0.28 m_e (in the basal plane).", "Measured on ZnS (wurtzite, P63mc): electron mass 0.28 m_e (along c).", "Measured on ZnS (phase not stated): electron mass 0.27 m_e (300 K, zincblende and wurtzite not distinguished).", "Measured on ZnS (phase not stated): hole mass 0.57 m_e (average weighted mass).", "Measured on ZnS (P63mc): hole mass 0.49 m_e (in the basal plane, top).", "Measured on ZnS (wurtzite, P63mc): hole mass 1.4 m_e (along c).", "Measured on ZnS (phase not stated): hole mass 0.58 m_e (300 K, zincblende and wurtzite not distinguished).", "Measured on ZnS (wurtzite, P63mc): hole mass 0.49 m_e (in the basal plane, 298 K).", "Measured on ZnS (wurtzite, P63mc): hole mass 0.51 m_e (in the basal plane).", "Measured on ZnS (hexagonal): hole mass 1.4 m_e (along c, heavy hole)."], "ground_state": {"method": "r²SCAN", "program": "dft", "energy_above_hull_meV_per_atom": 0, "magnetic_order": "none"}, "notes_on_the_results": {"notes": ["Two bands meet at the valence top, to within 5 meV."]}, "run_times": {"this_property": ["r²SCAN single point with band energies, 8 runs (40 atoms, 36 k-points): from 16 s (bands at 18 k-points) to 2.5 min (bands at 160 k-points) on 16 vCPUs, summing to 12 min.", "BoltzTraP2, band interpolation and Boltzmann transport (40 atoms, 29 bands, 104 irreducible k-points): 26 s on 4 vCPUs (Intel Xeon).", "Together these used 3.1 vCPU-hours."]}}